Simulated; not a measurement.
{"formula": "Sr2Ir3PtSb4", "space_group": "P-4m2", "property": "Mössbauer parameters", "of": {"nucleus": "121Sb"}, "method": {"name": "r²SCAN", "program": "dft", "known_error": "In our tests its isomer shifts missed 16 measured ones by 0.5 mm/s on average, and its quadrupole couplings missed 83 measured ones of various elements, three of them Sb's, by 10% in the median."}, "notes": ["The parameters are for atoms at rest. Velocities are for the γ ray of 37.13 keV. The coupling is eQVzz, for the ground level's tabulated quadrupole moment Q of −543 mb (Stone, IAEA, INDC(NDS)-0833, 2021). A site's number counts its element's sites in the structure's order.", "The isomer shift is against InSb, from the density at the nucleus by a straight line that is fitted to the measured shifts of 16 sites. In our tests that line put InSb itself at +0.47 mm/s, and not at zero. How well it ranks similar crystals hasn't been tested.", "Spin–orbit coupling is left out, which can move the gradients at and beside Ir, Pt and Sb. In our tests it moved some heavy elements' by next to nothing, and Bi's in Bi₂Se₃ by over half."], "structure": {"cell": {"a": 4.661, "c": 10.35}, "sites": [["Sr", "2g", 0, 0.5, 0.2489], ["Ir", "1a", 0, 0, 0], ["Ir", "2g", 0, 0.5, 0.6194], ["Pt", "1b", 0.5, 0.5, 0], ["Sb", "1c", 0.5, 0.5, 0.5], ["Sb", "1d", 0, 0, 0.5], ["Sb", "2g", 0, 0.5, 0.8716]], "relaxed_in": "r²SCAN", "starting_structure": "a calculated one from the Alexandria database"}, "values": {"sites": {"Sb1": {"isomer_shift_mm_per_s": 1.85, "quadrupole_coupling_mm_per_s": 5.58, "Vzz_1e21_V_per_m2": -12.7, "asymmetry": 0, "Vzz_axis": "along c"}, "Sb2": {"isomer_shift_mm_per_s": 1.81, "quadrupole_coupling_mm_per_s": 5.75, "Vzz_1e21_V_per_m2": -13.1, "asymmetry": 0, "Vzz_axis": "along c"}, "Sb3": {"isomer_shift_mm_per_s": 1.94, "quadrupole_coupling_mm_per_s": -2.46, "Vzz_1e21_V_per_m2": 5.61, "asymmetry": 0.33, "Vzz_axis": "at right angles to c"}}, "mean_isomer_shift_mm_per_s": 1.88}, "ground_state": {"method": "r²SCAN", "program": "dft", "energy_above_hull_meV_per_atom": 54, "magnetic_order": "none"}, "notes_on_the_results": {"notes": ["By Löwdin's projections, Sb1's valence shell holds 1.51 s and 3.32 p electrons, of which the p orbital along the axis of Vzz holds 1.23 electrons, and the two across it 1.05 each on average; Sb2's valence shell holds 1.51 s and 3.32 p electrons, of which the p orbital along the axis of Vzz holds 1.23 electrons, and the two across it 1.05 each on average; Sb3's valence shell holds 1.51 s and 3.38 p electrons, of which the p orbital along the axis of Vzz holds 1.13 electrons, and the two across it 1.12 each on average. These counts move charge from anions to cations, so they compare only between sites with like neighbours, and to about 0.03 electron. In our tests an imbalance of under 0.2 electron followed the gradient poorly. In a few test crystals an s electron was worth about −19 mm/s of shift, and a p electron +1."]}, "run_times": {"this_property": ["r²SCAN single point with electric field gradients (10 atoms, 1,800 k-points): 30 s on 16 vCPUs (AMD EPYC).", "r²SCAN single point with electric field gradients (10 atoms, 800 k-points): 53 s on 4 vCPUs (AMD EPYC).", "r²SCAN single point (10 atoms, 384 k-points): 53 s on 4 vCPUs (AMD EPYC).", "Together these used 15 vCPU-minutes."]}}